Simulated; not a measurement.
{"property": "core-level binding energies and their shifts (XPS)", "surface": "Ge(100)-(2×1), with one SH and one H on each dimer, and every SH on the same side of the row", "species": "What this step leaves on the surface.", "step": "First ligand exchange, on Ge(100)-(2×1), with one SH and one H on each dimer, and every SH on the same side of the row: AlMe₃ monomer binds at S–H and loses Me as CH₄", "equation": "S–H* + AlMe₃ → S–AlMe₂* + CH₄", "notation": "A star marks what is bound to the surface. Me is methyl. AlMe₃ arrives as a monomer. Such compounds can form dimers or chains, and the energies leave out what it takes to part those.", "molecules": ["AlMe₃, trimethylaluminium (TMA)", "CH₄, methane"], "structure_from": "r²SCAN+rVV10 in our DFT code relaxed it, after a search with a learned potential. In that functional the step's energy is -2.15 eV, where a negative one is downhill. That doesn't show that the step occurs, and the product may have lower forms.", "series": ["Core levels after a step on several surfaces: AlMe₃ monomer binds at X–H and loses Me as CH₄, changing the surface", "Core levels after a step on Ge(100)-(2×1), with one SH and one H on each dimer, and every SH on the same side of the row: MMe₃ binds at S–H and loses Me as CH₄, changing the central atom M"], "slab": "The slab was cut from the bulk crystal, with 7 atomic layers and an H-capped back. The lowest 2 layers and their H are held. The best arrangements from annealing with the learned potential PET-MAD-S were at most 0.01 eV lower in DFT. Here its cell has 56 Ge, 4 S, 29 H, Al and 2 C in all, on 1.28 nm², which makes 0.78 of the added species per nm².", "definition": "A binding energy is the energy that takes one electron out of that atom's core shell, with the other electrons relaxed and the nuclei held, as in the main line of an X-ray photoelectron spectrum (XPS). It counts from the clean face's vacuum level, with the substrate's own lines held where they are on the clean face, as spectra are aligned in practice. A measured spectrum counts from the sample's Fermi level, and so lies several eV lower, so it's the distances between the lines here, the substrate's included, that compare with one. A shift is this line less the other, so that a positive one is a higher binding energy. Its initial-state part is the change in the depth of the shell's Kohn–Sham level without a hole, and its final-state part is the rest, which is negative where the hole is better screened. Satellites, multiplets and vibrations are left out.", "method": "Plane-wave PAW DFT in VASP 6.6.1, in r²SCAN, HSE06 and PBEsol, all on that one structure, with a cutoff of 450 eV, real-space projectors, Gaussian smearing of 0.05 eV, a shifted 2×2 mesh, and the Coulomb kernel cut off across the vacuum. The PAW files are Ge_d, S_GW, H, Al_GW and C. Each energy is the difference of two self-consistent total energies, with and without the hole (ΔSCF). The hole is spherical and has no spin, and the rest of the core is frozen. The runs have no spin. The electron leaves the slab. Our own classical correction turns the thin slab, with a hole in every cell, into a thick solid with one hole. It treats the hole as a charge in a layered dielectric (after Komsa and Pasquarello, Phys. Rev. Lett. 110, 095505, 2013), whose permittivity is the slab's own answer to a field in r²SCAN. With a hole the bands' fillings are held, with few or no empty bands, so VASP's warnings of too few bands and of their order are expected. The energy is minimised until a step gains under 3 meV, or for at most 16 steps (twice, if those still gain over 30), in PBEsol from the ground state's orbitals, and then in each other functional from the last one's. That aims at the state which grows out of the ground state, though where the hole pulls an empty level down, electrons can drift into it. Ge's 3d shell is in the valence, so a hole in its 3p shell stands in for one in 3d. HSE06 took one point of that mesh, plus r²SCAN's change from there to the whole mesh. Charges are Bader's, from critic2, and count the hole's own. They're only a rough guide to a shift, since a hole makes its atom's basin swell, and the border between two atoms of one element moves easily. So a species' gain of Bader electrons overstates what the hole draws from the slab, most of all where its atom is bonded to the surface. A bond here is a distance within about 0.4 Å of the sum of two covalent radii. For H that is 0.3 Å, so a line's fragment may be named without an H that bridges to the surface.", "scale": "The calculation gives only differences, so each functional is made to match one measured line of each element, which no shift depends on: Al 2p3/2 at 72.7 eV from the Fermi level in aluminium (as given by Preobrajenski et al., 2021), with HSE06 made to match r²SCAN on AlCl3 gas instead; C 1s at 290.84 eV in CH4 gas (as given by Wang and Chong, 2025); S 2p3/2 at 170.2 eV in H2S gas (as given by Jolly, 1980); Ge 3d5/2 at 36.85 eV in GeH4 gas (our estimate from the unresolved doublet's 36.9 eV in Perry and Jolly, 1973, on a later calibration). ", "known_errors": "Our lab check was on bare and ended faces of Si, Ge, diamond and SiC, small organic molecules on Si and Ge, and bare III–V faces. r²SCAN missed 31 measured shifts between two lines of one element in one sample by 0.12 eV on average, or 25% of their mean size (HSE06 by 0.12 eV and PBEsol by 0.14 eV), and by 0.6 at most, and had the right sign in 24 of the 25 of 0.2 eV or more. It missed 6 distances between lines of unlike elements by 0.17 eV on average, or 0.06% (HSE06 by 0.16 eV and PBEsol by 0.24 eV), and by 0.3 at most. In a change of those from one species or surface to another it missed by 0.23 eV, or 25% of the changes' mean size. That met our own marks. It had no case like this one, with such a species on this sort of substrate, so these values' errors may be larger. The scale of Al is set in a metallic crystal, and carries over to other materials less well. On such scales r²SCAN's binding energies of gases were off from measurements by -0.1 to +0.1 eV for Sn, -1.2 to -0.3 eV for Ti, -1.1 to -0.3 eV for Cr, +0.3 to +0.4 eV for Fe and +0.2 to +0.9 eV for Co (at most 0.3%), and no other element was tested. A distance between such a line and another element's has that error too, and shifts between like compounds should be surer. On the molecules by which we chose the PAW files, r²SCAN's shifts differed on average from those of all-electron PySCF, whose whole core relaxes, by 0.15 eV for Al (6%; 6 molecules; 0.09 eV in the final-state part alone), 0.05 eV for C (1%; 10 molecules; 0.03 eV in the final-state part alone), 0.29 eV for S (6%; 6 molecules; 0.05 eV in the final-state part alone) and 0.04 eV for Ge (1%; 5 molecules; 0.10 eV in the final-state part alone). In tests on a few insulators and semiconductors, a line moved by 0.03 eV on average and 0.16 at most with the holes twice as far apart, at the same coverage (21 holes, in PBEsol); by 0.03 eV on average and 0.10 at most with a thicker slab (9 holes, in PBEsol); by 0.01 eV on average and 0.08 at most with a finer k-mesh (15 holes, in PBEsol); by 0.03 eV on average and 0.13 at most with a cutoff of 600 eV and exact projectors (9 holes, in r²SCAN). No shift of a surface species from a free molecule was checked against measurements, and such a one also has the error of the face's vacuum level. The lines are for this coverage, and include the field of the species in the other cells. In three PBEsol tests outside metals, a quarter of the coverage moved a line by 0.14 to 0.37 eV, or 14 to 27% of the species' change to the vacuum level. A line also depends on its structure: bonds 0.02 Å shorter moved one molecule's Hf 4f by 0.22 eV.", "substrate": {"about": "Its own lines are of a hole on one atom near the clean slab's middle, which is only 6 Å under its outermost atoms, moved by their initial-state shifts to the mean of that element's atoms there.", "binding_energy_eV": {"Ge 3d5/2": {"r²SCAN": 34.16, "HSE06": 34.25, "PBEsol": 34.18}}, "standard_deviation_of_those_atoms'_levels_in_r²SCAN_eV": {"Ge": 0.11}, "electronic_permittivity_in_the_slab's_middle_in_r²SCAN": 14.2, "change_of_the_vacuum_level_from_the_clean_face's_in_r²SCAN_eV": -0.01}, "lines": [{"line": "Al 2p3/2", "atom": "Al1", "which_is": "Al in C2H6Al, bonded to 2 C, and to 2 S of the surface", "atoms_like_it_with_itself": 1, "bond_lengths_ang": {"C": [1.95, 1.95], "surface S": [2.28, 2.5]}, "height_over_the_clean_face's_outermost_heavy_atom_ang": 1.1, "binding_energy_eV": {"r²SCAN": 77.8, "HSE06": 77.76, "PBEsol": 77.69}, "shifts": [{"from": "free AlMe3's Al bonded to 3 C", "eV": {"r²SCAN": -1.54, "HSE06": -1.54, "PBEsol": -1.62}, "initial-state_part_in_r²SCAN_eV": 0.54, "final-state_part_in_r²SCAN_eV": -2.08}], "in_r²SCAN": {"bader_charge_without_and_with_the_hole_e": [2.26, 2.18], "species'_gain_of_bader_electrons_with_the_hole": 0.55, "correction_for_the_hole's_images_already_included_eV": 2.85}}, {"line": "C 1s", "atom": "C2", "which_is": "C in C2H6Al, bonded to 3 H and Al", "atoms_like_it_with_itself": 2, "bond_lengths_ang": {"H": [1.09, 1.09, 1.09], "Al": [1.95]}, "height_over_the_clean_face's_outermost_heavy_atom_ang": 2.6, "binding_energy_eV": {"r²SCAN": 288.1, "HSE06": 288.13, "PBEsol": 288.19}, "shifts": [{"from": "free AlMe3's C bonded to 3 H and Al", "eV": {"r²SCAN": -1.35, "HSE06": -1.35, "PBEsol": -1.35}, "initial-state_part_in_r²SCAN_eV": 0.06, "final-state_part_in_r²SCAN_eV": -1.41}], "in_r²SCAN": {"bader_charge_without_and_with_the_hole_e": [-0.62, -1.36], "species'_gain_of_bader_electrons_with_the_hole": 0.14, "range_of_the_like_atoms'_initial-state_shifts_from_this_one_eV": [0.0, 0.14], "correction_for_the_hole's_images_already_included_eV": 3.2}}, {"line": "S 2p3/2", "atom": "S3", "which_is": "surface S bonded to H and Ge, and to Al of the species", "atoms_like_it_with_itself": 1, "bond_lengths_ang": {"H": [1.35], "Ge": [2.32], "species Al": [2.5]}, "height_over_the_clean_face's_outermost_heavy_atom_ang": -0.2, "binding_energy_eV": {"r²SCAN": 168.0, "HSE06": 168.01, "PBEsol": 167.92}, "in_r²SCAN": {"bader_charge_without_and_with_the_hole_e": [-0.5, -0.37], "correction_for_the_hole's_images_already_included_eV": 2.59}}, {"line": "S 2p3/2", "atom": "S4", "which_is": "surface S bonded to Ge, and to Al of the species", "atoms_like_it_with_itself": 1, "bond_lengths_ang": {"Ge": [2.21], "species Al": [2.28]}, "height_over_the_clean_face's_outermost_heavy_atom_ang": -0.1, "binding_energy_eV": {"r²SCAN": 165.99, "HSE06": 165.98, "PBEsol": 166.06}, "in_r²SCAN": {"bader_charge_without_and_with_the_hole_e": [-1.09, -0.67], "correction_for_the_hole's_images_already_included_eV": 2.58}}], "agreement_of_the_functionals": {"shifts_whose_sign_they_agree_on": 2, "shifts_whose_sign_they_disagree_on": 0, "their_mean_span": "0.04 eV, or 3% of the shifts' mean size"}, "clean_face's_top_atoms'_binding_energies_in_r²SCAN_eV": ["S bonded to H and Ge, 0.1 Å deep: 167.14"], "structure": {"about": "In Å, with z along the outward normal. The atoms with lines are numbered, and the rest of the species and the slab's nearest atoms follow.", "cell_ang": [[11.313, 0.0, 0.0], [0.0, 11.313, 0.0], [0.0, 0.0, 25.0]], "atoms": ["Al1 0.00 0.00 0.00", "C2 -0.65 0.94 1.59", "S3 0.83 1.98 -1.27", "S4 -1.81 -0.68 -1.21", "H -1.37 1.72 1.34", "H 0.16 1.40 2.15", "H -1.16 0.24 2.26", "C 1.52 -1.23 0.08", "H 1.89 -1.56 -0.89", "H 2.37 -0.77 0.60", "H 1.25 -2.13 0.64", "H 1.97 2.23 -0.59", "Ge -1.05 -1.43 -3.14", "Ge 1.79 1.34 -3.28", "H 3.96 -0.71 -1.71", "H 1.08 -3.67 -1.72", "H -3.58 -2.89 -0.88", "Ge 0.71 -3.24 -3.15", "Ge 3.59 -0.42 -3.17"]}, "run_times": ["the ground state of a slab in VASP, in PBEsol and then r²SCAN, with its answer to a field (92 atoms): 1,490 s on 16 vCPUs (AMD EPYC).", "the ground state of a slab in VASP, in PBEsol and then r²SCAN and then HSE06 (92 atoms): 2,206 s on 16 vCPUs (Intel Xeon).", "a core hole of a slab in VASP, in PBEsol and then r²SCAN, 4 runs (92 atoms): 436 to 760 s each on 16 vCPUs (AMD EPYC, Intel Xeon).", "a core hole of a slab in VASP, in PBEsol and then r²SCAN and then HSE06, 4 runs (92 atoms): 1,818 to 1,966 s each on 16 vCPUs (AMD EPYC, Intel Xeon)."]}